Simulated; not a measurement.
{"formula": "Ti4Ru3Pt", "space_group": "Pmmm", "property": "Bader charges", "method": {"name": "r²SCAN, with Bader's analysis of the density", "program": "our DFT code", "known_error": "In our tests on over 100 crystals, our DFT code's and VASP's mean charges of an element differed by 0.01 e in the median, and by about 0.3 e at most, in perchlorates, where our DFT code's match a calculation with all the electrons."}, "notes": ["Sites are numbered by element in the order of the structure's list, and are given only where an element's atoms differ by 0.05 e or more.", "A Bader charge is not an oxidation state: in a salt it's usually smaller, and in an alloy it also counts how the atoms share the space.", "Our own script averages the atoms' charges, and gives any maximum of the density on a bond between two like atoms of a non-metal or metalloid to those atoms.", "Electrons between the atoms, as in an electride, count as an atom's unless the density has a maximum there.", "The values leave out spin–orbit coupling."], "values": {"mean_charges_e": {"Ti": 1.46, "Ru": -1.38, "Pt": -1.72}, "charges_of_unlike_sites_e": {"Ti1": 1.43, "Ti2": 1.5, "Ti3": 1.46, "Ru1": -1.47, "Ru2": -1.33}, "mean_basin_volumes_Å3": {"Ti": 9.2, "Ru": 19.7, "Pt": 21.6}}, "structure": {"cell": {"a": 3.129, "b": 4.347, "c": 8.643}, "sites": [["Ti", "1a", 0, 0, 0], ["Ti", "1c", 0, 0, 0.5], ["Ti", "2r", 0, 0.5, 0.2423], ["Ru", "1f", 0.5, 0.5, 0], ["Ru", "2s", 0.5, 0, 0.2515], ["Pt", "1h", 0.5, 0.5, 0.5]], "relaxed_in": "r²SCAN", "starting_structure": "a calculated one from the Alexandria database"}, "ground_state": {"method": "r²SCAN", "program": "our DFT code", "energy_above_hull_meV_per_atom": 67, "magnetic_order": "none"}, "run_times": {"this_property": ["Our DFT code, r²SCAN single point with Bader charges (8 atoms, 704 k-points): 17 s on 4 vCPUs (AMD EPYC)."]}}